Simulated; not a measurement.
{"material": "amorphous SiO₂/largely crystalline HfO₂ with an oxide layer of 50% Ga and 50% Sc, at 3.6×10¹⁴ cations/cm²", "family": "thinner and thicker dipole layers between amorphous silica and largely crystalline hafnia", "design": {"dopant": "Sc", "codopant": "Ga", "share": 50, "cations": 4}, "added_cations_1e14_per_cm2": {"Ga": 1.81, "Sc": 1.81}, "method": "Learned potentials made this structure. NEP89 quenched the two films, and PET-MAD relaxed them, and then, with every mass set to 25 u, melted the middle of the stack at 5000 K, held it at 3200 K for 4.5 ps, cooled it to 1400 K in 9 ps and then to 100 K, and relaxed it. r²SCAN at 500 eV (PAW, Γ point, dipole correction) then relaxed it for up to 12 steps, towards 0.12 eV/Å. Atoms tagged 0 stayed where the potentials put them, and those tagged 2 moved as one body. The undoped stacks' and crystalline oxides' values were calculated beforehand in the DFT code, with the same PAW files. A threshold shift is the vacuum step of a blank, which is the same stack with a layer of HfO₂, less this stack's. The blank's layer has as many cations as this one. What HSE06 adds to the blank is taken from a blank with eight. No cell was tested for whether bonds still join the silica to the hafnia.", "check_against_measurements": "At this dose the method failed its check. With La, Al and Y, mean shifts from the blank were 0.165 V off, where predicting no shift gives 0.166, though the three came out in the measured order. From the stack with no layer, which wasn't the check's zero, they were 0.05 V off. The measured values were interpolated or scaled from other doses, and the other elements and quantities are unchecked at this one. No measured shift was compared for Ga. Measured with Sc alone, in other stacks: −0.05 V for a whole film of its oxide, with fixed charge taken out (Adachi et al., ECS Transactions 11(4), 157, 2007).", "limits": "There is no silicon channel, gate metal or fixed charge, and the layer was put at the interface by hand. The potentials have no explicit long-range electrostatics. PET-MAD's energies favour large dipoles more than r²SCAN's do, so it probably exaggerates differences between layers. The slab's free faces can set its gap. The melt's height is fixed by an assumed volume for each oxide, which the added thickness mostly repeats.", "note": "This is one small glass. Its step scatters from glass to glass by 0.6 to 1.2 V, depending on the layer, so only the mean of many is a prediction. A state's shares are as the DFT code divides it among the atoms, and another division would give other shares.", "zero_of_the_shifts": "The blank only adds HfO₂ to HfO₂, which should shift nothing, yet its vacuum step lies 0.21 ± 0.05 V from that of the stack with no layer, for an unknown cause. So the zero of these shifts is unsure by about that much, and those from the blank were mostly more negative than the measured ones. This layer's mean shift is negative from the blank and positive from the stack with no layer, so the calculation doesn't show which way it moves a threshold.", "threshold_shift_of_all_cells_V": {"mean": -0.055, "standard_error": 0.077, "cells": 127, "mean_from_the_stack_with_no_layer": 0.153}, "r2SCAN": {"vacuum_step_hafnia_less_silica_eV": -1.517, "slab_gap_eV": 3.908, "highest_filled_state_shares": {"O": 0.95, "Si": 0.0, "Hf": 0.05, "Sc": 0.0, "Ga": 0.0}, "lowest_empty_state_shares": {"O": 0.43, "Si": 0.01, "Hf": 0.55, "Sc": 0.0, "Ga": 0.01}, "threshold_shift_V": -0.189, "largest_force_left_eV_per_angstrom": 0.104, "dopants": {"Ga": {"effective_coordination_number": 4.43, "oxygen_bond_angstrom": 1.879, "share_of_its_oxygens_on_Si": 0.22, "share_of_its_oxygens_on_Hf": 0.89}, "Sc": {"effective_coordination_number": 4.86, "oxygen_bond_angstrom": 2.047, "share_of_its_oxygens_on_Si": 0.67, "share_of_its_oxygens_on_Hf": 0.56}}, "Si_O_Si_bridges": 41, "oxygens_on_one_Si": 14, "O_O_bonds": 0}, "structure_from_the_learned_potentials": {"cell_angstrom": [10.5, 10.5, 28.0], "elements": "O O O O O Si Si O Si Si Si Si O O O O O O Si O O O Si O Si Si O Si Si O O O O O O Si O O O O Si O O O O Si Si Si O O O Si Si Si O O O O O O O Si O O O Si O O Si Si O O Hf Hf O Hf Hf O Hf O O O O O Hf O O O O Hf O O Hf Hf Hf Hf Hf O Hf O O Hf Hf O O O O O O O O Hf O O Hf O Hf O O O O O Hf O O Hf O O O O O Hf O O O O Hf O Hf O O O Hf O Sc Ga O O O Sc O Ga O O", "tags": "1110001010101101001111000100110001011100111010110101001111011100011100002121211222111211111221211111222121112222222222212111111221222111211212221111111111", "positions_angstrom": [[7.36, 0.932, 9.624], [1.35, 7.795, 10.029], [10.056, 8.634, 16.509], [3.056, 2.138, 5.442], [9.836, 2.84, 7.734], [6.588, 8.017, 8.691], [6.035, 6.91, 17.122], [6.633, 6.939, 7.487], [2.826, 8.235, 9.507], [5.746, 5.693, 6.999], [7.567, 4.11, 12.4], [9.728, 3.36, 6.18], [9.013, 9.835, 10.776], [1.319, 10.418, 14.648], [7.892, 8.933, 8.536], [1.291, 0.626, 12.048], [4.562, 0.267, 6.609], [6.863, 2.815, 7.674], [8.031, 6.769, 10.943], [10.366, 3.01, 11.86], [7.348, 2.635, 11.748], [6.706, 7.259, 10.118], [1.737, 2.535, 6.275], [1.404, 1.349, 7.351], [3.181, 6.99, 6.854], [0.414, 6.454, 10.055], [0.522, 5.616, 8.683], [4.098, 9.515, 7.475], [8.667, 9.303, 12.29], [2.245, 8.82, 12.99], [2.936, 9.624, 8.627], [5.341, 8.984, 8.365], [10.031, 4.957, 6.305], [10.106, 9.309, 13.109], [1.696, 6.51, 6.453], [1.039, 2.022, 11.276], [3.75, 8.451, 10.828], [1.83, 6.96, 17.946], [3.284, 7.019, 8.489], [5.412, 4.876, 8.36], [1.076, 9.937, 13.083], [0.703, 1.637, 9.776], [7.976, 5.197, 11.26], [1.871, 3.975, 7.044], [2.189, 3.181, 11.586], [6.883, 3.196, 6.08], [3.141, 7.205, 17.008], [0.998, 4.175, 12.209], [3.531, 8.483, 6.353], [3.842, 6.679, 12.749], [0.426, 2.668, 5.319], [3.686, 8.232, 12.42], [5.512, 3.273, 8.474], [0.095, 1.511, 8.307], [9.398, 6.977, 10.11], [8.145, 7.755, 12.232], [0.802, 5.554, 11.376], [8.689, 3.99, 13.53], [6.562, 4.777, 5.95], [5.526, 0.685, 11.432], [8.956, 5.96, 15.293], [8.422, 10.259, 9.304], [9.449, 0.382, 8.209], [4.343, 6.039, 6.274], [8.344, 2.953, 5.472], [6.468, 1.741, 10.71], [5.518, 2.827, 9.985], [4.682, 9.048, 13.442], [0.892, 5.282, 7.145], [4.426, 1.811, 6.232], [4.299, 2.592, 7.656], [5.72, 2.302, 5.384], [7.38, 1.789, 22.251], [10.223, 2.05, 18.806], [2.127, 0.646, 22.67], [4.939, 5.746, 14.074], [3.879, 1.796, 22.25], [5.628, 10.104, 18.91], [9.735, 4.123, 15.148], [2.124, 5.899, 22.678], [0.376, 3.049, 20.671], [9.127, 8.339, 22.619], [6.334, 1.894, 14.551], [7.154, 5.812, 17.624], [3.751, 10.286, 18.195], [5.631, 0.645, 22.673], [3.129, 8.796, 16.651], [3.209, 6.314, 15.641], [0.324, 3.136, 17.4], [7.493, 10.249, 18.198], [9.129, 9.503, 19.021], [0.374, 5.574, 20.863], [3.874, 7.049, 22.248], [10.161, 0.103, 15.842], [9.127, 9.707, 21.141], [4.544, 2.342, 15.428], [7.262, 3.692, 18.24], [8.256, 1.689, 18.491], [0.562, 5.08, 18.158], [5.542, 4.313, 19.096], [9.124, 5.897, 22.681], [0.376, 1.792, 22.251], [5.628, 9.71, 21.145], [3.056, 1.528, 18.603], [5.626, 5.901, 22.677], [2.089, 9.503, 19.055], [7.005, 8.276, 17.271], [2.22, 4.421, 19.039], [7.379, 0.324, 20.853], [5.626, 3.088, 22.625], [9.127, 3.084, 22.633], [2.126, 9.713, 21.141], [2.123, 8.34, 22.614], [0.376, 8.3, 20.661], [7.377, 7.046, 22.25], [0.376, 0.327, 20.855], [9.126, 4.456, 21.158], [7.386, 3.047, 20.672], [5.623, 8.342, 22.62], [4.221, 0.506, 16.38], [3.877, 8.301, 20.662], [0.323, 0.426, 17.631], [3.866, 3.291, 18.464], [9.842, 6.758, 18.329], [8.116, 3.512, 16.368], [8.709, 7.115, 16.747], [1.069, 4.367, 13.841], [7.381, 8.296, 20.663], [3.876, 5.574, 20.865], [3.105, 3.426, 16.575], [3.88, 0.327, 20.857], [5.626, 4.462, 21.155], [2.128, 3.087, 22.625], [9.673, 1.876, 15.021], [9.242, 4.161, 19.013], [3.924, 1.082, 13.982], [0.375, 7.048, 22.247], [5.641, 2.694, 17.233], [0.434, 8.583, 18.463], [9.125, 0.64, 22.671], [8.068, 0.189, 16.301], [7.378, 5.573, 20.864], [2.124, 4.46, 21.154], [3.878, 3.049, 20.668], [3.366, 9.933, 14.874], [2.352, 4.644, 15.324], [3.933, 4.074, 14.363], [6.254, 4.762, 13.082], [7.692, 10.187, 13.171], [5.809, 0.316, 13.244], [4.573, 6.97, 17.811], [7.849, 1.896, 15.479], [0.768, 5.202, 16.187], [5.912, 6.706, 15.526]]}, "structure_after_r2SCAN": {"cell_angstrom": [10.5, 10.5, 28.0], "elements": "O O O O O Si Si O Si Si Si Si O O O O O O Si O O O Si O Si Si O Si Si O O O O O O Si O O O O Si O O O O Si Si Si O O O Si Si Si O O O O O O O Si O O O Si O O Si Si O O Hf Hf O Hf Hf O Hf O O O O O Hf O O O O Hf O O Hf Hf Hf Hf Hf O Hf O O Hf Hf O O O O O O O O Hf O O Hf O Hf O O O O O Hf O O Hf O O O O O Hf O O O O Hf O Hf O O O Hf O Sc Ga O O O Sc O Ga O O", "tags": "1110001010101101001111000100110001011100111010110101001111011100011100002121211222111211111221211111222121112222222222212111111221222111211212221111111111", "positions_angstrom": [[7.325, 0.913, 9.657], [1.284, 7.789, 9.99], [9.734, 8.458, 16.542], [3.056, 2.138, 5.442], [9.836, 2.84, 7.734], [6.588, 8.017, 8.691], [5.684, 6.73, 17.179], [6.633, 6.939, 7.487], [2.776, 8.226, 9.494], [5.746, 5.693, 6.999], [7.402, 4.061, 12.436], [9.728, 3.36, 6.18], [8.941, 9.802, 10.802], [1.109, 10.309, 14.743], [7.892, 8.933, 8.536], [1.057, 0.634, 12.147], [4.562, 0.267, 6.609], [6.863, 2.815, 7.674], [7.955, 6.707, 10.954], [10.205, 3.029, 11.789], [7.207, 2.571, 11.816], [6.662, 7.249, 10.112], [1.737, 2.535, 6.275], [1.404, 1.349, 7.351], [3.181, 6.99, 6.854], [0.362, 6.436, 10.054], [0.522, 5.616, 8.683], [4.098, 9.515, 7.475], [8.505, 9.266, 12.294], [2.028, 8.79, 12.972], [2.936, 9.624, 8.627], [5.341, 8.984, 8.365], [10.031, 4.957, 6.305], [9.89, 9.309, 13.204], [1.696, 6.51, 6.453], [0.897, 2.005, 11.309], [3.641, 8.409, 10.86], [1.486, 6.788, 17.971], [3.284, 7.019, 8.489], [5.412, 4.876, 8.36], [0.872, 9.917, 13.154], [0.677, 1.598, 9.792], [7.84, 5.146, 11.299], [1.871, 3.975, 7.044], [2.05, 3.138, 11.662], [6.883, 3.196, 6.08], [2.798, 7.043, 17.035], [0.849, 4.156, 12.222], [3.531, 8.483, 6.353], [3.562, 6.588, 12.763], [0.426, 2.668, 5.319], [3.468, 8.15, 12.439], [5.512, 3.273, 8.474], [0.095, 1.511, 8.307], [9.325, 6.894, 10.117], [8.07, 7.693, 12.239], [0.742, 5.548, 11.388], [8.502, 3.916, 13.582], [6.562, 4.777, 5.95], [5.372, 0.661, 11.391], [8.682, 5.72, 15.498], [8.407, 10.261, 9.311], [9.449, 0.382, 8.209], [4.343, 6.039, 6.274], [8.344, 2.953, 5.472], [6.381, 1.697, 10.725], [5.499, 2.823, 9.98], [4.476, 8.928, 13.47], [0.892, 5.282, 7.145], [4.426, 1.811, 6.232], [4.299, 2.592, 7.656], [5.72, 2.302, 5.384], [7.013, 1.58, 22.305], [9.876, 1.875, 18.836], [1.76, 0.437, 22.725], [4.689, 5.626, 14.058], [3.513, 1.587, 22.305], [5.272, 9.938, 18.97], [9.49, 3.916, 15.239], [1.758, 5.69, 22.733], [0.01, 2.84, 20.726], [8.76, 8.13, 22.674], [6.056, 1.752, 14.588], [6.793, 5.632, 17.69], [3.399, 10.115, 18.254], [5.265, 0.436, 22.728], [2.812, 8.64, 16.712], [2.885, 6.209, 15.638], [-0.078, 2.967, 17.402], [7.136, 10.084, 18.254], [8.767, 9.32, 19.063], [0.008, 5.366, 20.918], [3.508, 6.84, 22.302], [9.863, -0.095, 15.867], [8.761, 9.498, 21.196], [4.279, 2.171, 15.485], [6.919, 3.519, 18.278], [7.924, 1.505, 18.546], [0.223, 4.911, 18.191], [5.193, 4.118, 19.148], [8.758, 5.688, 22.735], [0.01, 1.583, 22.306], [5.262, 9.501, 21.2], [2.701, 1.356, 18.635], [5.26, 5.692, 22.732], [1.729, 9.33, 19.104], [6.62, 8.114, 17.342], [1.848, 4.213, 19.085], [7.013, 0.115, 20.907], [5.26, 2.879, 22.68], [8.761, 2.875, 22.688], [1.76, 9.504, 21.196], [1.757, 8.132, 22.668], [0.01, 8.092, 20.715], [7.011, 6.837, 22.305], [0.01, 0.118, 20.91], [8.76, 4.247, 21.213], [7.02, 2.838, 20.726], [5.257, 8.133, 22.674], [3.924, 0.346, 16.445], [3.511, 8.092, 20.716], [-0.024, 0.258, 17.661], [3.516, 3.116, 18.515], [9.494, 6.585, 18.38], [7.791, 3.324, 16.409], [8.35, 6.973, 16.829], [0.852, 4.285, 13.856], [7.015, 8.087, 20.718], [3.509, 5.365, 20.919], [2.82, 3.276, 16.605], [3.514, 0.118, 20.912], [5.26, 4.253, 21.21], [1.762, 2.878, 22.68], [9.379, 1.692, 15.055], [8.892, 3.976, 19.068], [3.674, 0.92, 14.025], [0.009, 6.839, 22.302], [5.324, 2.49, 17.299], [0.079, 8.409, 18.516], [8.759, 0.432, 22.726], [7.758, 0.007, 16.354], [7.012, 5.364, 20.918], [1.758, 4.251, 21.209], [3.512, 2.84, 20.723], [3.14, 9.763, 14.932], [2.113, 4.514, 15.338], [3.742, 3.95, 14.424], [6.063, 4.715, 13.077], [7.449, 10.107, 13.126], [5.555, 0.228, 13.214], [4.214, 6.756, 17.846], [7.563, 1.71, 15.534], [0.535, 4.99, 16.237], [5.604, 6.536, 15.575]]}, "run_times": ["melt and quench of 2 cells with the learned potential PET-MAD, 64 runs (154 atoms): 1,962 to 5,348 s each on 4 vCPUs (AMD EPYC, Intel Xeon).", "r²SCAN relaxation, 128 runs (154 atoms): 89 to 797 s each on 16 vCPUs (AMD EPYC, Intel Xeon).", "HSE06 single point, 4 runs (154 atoms): 390 to 873 s each on 16 vCPUs (AMD EPYC, Intel Xeon)."]}